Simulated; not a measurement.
{"conductor": "MoSi2 (C11b)", "boundary": "(112)[1-10] symmetric tilt boundary", "disorientation_deg": 60, "guest": "Al in place of Si", "series": ["The resistance that guests add to the (112)[1-10] symmetric tilt boundary of MoSi2 (C11b)", "The resistance that Al adds to conductors' grain boundaries"], "method": "Landauer transmission at zero bias between two semi-infinite perfect crystals, from plane-wave PAW DFT in our DFT code, in r²SCAN, PBEsol and LAK (the meta-GGA of Lebeda, Aschebrock and Kümmel), all on one structure. The junction's potential comes from a slab of 107 atoms, with about 25 Å or more of each crystal, k-points that span 38 Å or more, a Gaussian smearing of 0.1 eV and no search for lower electronic states. The program then solved that slab again with Fermi–Dirac occupations at 300 K, on k-points that it chose for an error of 1% in the resistance (784 inequivalent ones in r²SCAN, where the table of runs counts the first run's). Each crystal's potential comes from a bulk run of its own. The plane waves fade out smoothly around 450 eV in r²SCAN, 300 eV in PBEsol and 570 eV in LAK. The conductance per area, G, is averaged over the electrons' energies at 300 K, with the atoms at rest, and is summed over 1,542 inequivalent k-points in r²SCAN, which the program refined. With G₁ and G₂ the perfect crystals' ballistic conductances, the specific resistance is 1/G − (1/G₁ + 1/G₂)/2, a formula that takes the arriving electrons' directions to be randomised. 1 fΩ m² is 10⁻¹⁵ Ω m². Those sizes and methods are of the cell with 4.89 guests per nm². The clean boundary has the same cutoffs, in its own repeat.", "structure_found_by": "The clean boundary is flat, ordered and at 0 K. 1,605 trials on interatomic potentials, ranked by the learned potential PET-MAD, proposed its forms, at the crystal's own composition. r²SCAN relaxed the best in a periodic bicrystal, whose boundaries are about 14 Å apart, and this is the lowest that ended soundly, or the simplest that ties with it. It was then set between two perfect crystals at r²SCAN's lattice, which were held at the offset of that bicrystal's grains, and r²SCAN relaxed the 21 Å between them again, in a slab with about 7 Å or more of each. At 1.22 guests per nm², a learned potential proposed the guest's sites, r²SCAN relaxed 4 of them, and the lowest sound one was taken. Each denser cell starts from that site in a smaller repeat, with no new search, so it needn't be the lowest form at its coverage, and whether it would form wasn't calculated. Every cell was relaxed as a bicrystal with guests at one of its two boundaries, whose grains could part and slide, and then between perfect crystals as the clean one was. The guests are an ordered array, and not a random one. The dilute guest had no moment over 0.1 μB, so no cell has spin.", "tests": "On 15 ordered grain boundaries in 11 conductors, 25 Å of each crystal in the slab changed the resistance by at most 0.5%. Relaxing a region about 10 Å thicker around each of those boundaries changed its resistance by at most 2%. As a second code, SIESTA with TBtrans repeated 200 of our smaller ordered boundaries in PBEsol, on the same structures and by the same formula. Of those, 95 had a guest, and 183 were drawn at random. It gave no result on 2 more. Our DFT code's whole resistance differed from SIESTA's by a median 1.3%, and by at most 20%. In seven null tests, in which the guest was the host's own atom in a shaken supercell, the resistance came within 1.5% of the clean boundary's, and our margin for a real change is twice that. Without the refined run, what the guests add in the main method moved by a median 0.2% of the clean boundary's resistance, and by at most 3%, in 51 cells of 19 cases. A null test at copper's coherent twin was then 3.6% off, so without that run the margin is 7% at a boundary that reflects under a tenth. None of those 51 cells was of this crystal.", "lab_check": "We found no usable measurement of what a known amount of an impurity adds to a boundary's resistance. On elemental metals' clean boundaries this method missed its lab check, as in earlier studies, since real polycrystals resisted up to several times as much.", "the_dilute_site": {"about": "In r²SCAN, PBEsol and RPBE, on r²SCAN's structures, scaled to each method's lattice, at a fixed length and at 0 K. A negative energy favours the boundary over the guest's lowest such site in the bulk. This crystal's defects settle slowly with the cell, but for Si sites at this twin the errors of the bulk's cell and of the boundary's mostly cancel. In 20 tests, twice the area moved such an energy by about 0.04 eV on average (3 to 6% of the mean size), and by 0.2 eV at most. The lab check above isn't of these energies.", "sort": "in place of Si", "distance_from_the_boundary's_plane_A": 2.73, "segregation_energy_eV": {"r²SCAN": -0.1, "PBEsol": -0.1, "RPBE": -0.09}}, "by_coverage": [{"guests_per_nm2": 1.22, "guests'_spacing_along_their_rows_and_between_those_A": [9.1, 9.1], "doubts": ["Some of these results are doubtful; see the notes after them."], "results": {"r²SCAN": {"specific_resistance_fOhm_m2": 18.0, "conductance_per_fOhm_m2": 0.0389, "perfect_crystal's_ballistic_conductance_per_fOhm_m2": 0.13, "percent_of_channels_reflected": 70.0, "program's_estimate_of_the_k_sum's_error_in_the_conductance_percent": 1.0}, "PBEsol": {"specific_resistance_fOhm_m2": 16.3, "conductance_per_fOhm_m2": 0.04309, "perfect_crystal's_ballistic_conductance_per_fOhm_m2": 0.144, "percent_of_channels_reflected": 70.1, "program's_estimate_of_the_k_sum's_error_in_the_conductance_percent": 1.0}, "LAK": {"specific_resistance_fOhm_m2": 20.8, "conductance_per_fOhm_m2": 0.03397, "perfect_crystal's_ballistic_conductance_per_fOhm_m2": 0.116, "percent_of_channels_reflected": 70.8, "program's_estimate_of_the_k_sum's_error_in_the_conductance_percent": 0.9}}, "clean_boundary's_specific_resistance_fOhm_m2": {"r²SCAN": 14.8, "PBEsol": 13.7, "LAK": 16.4}, "added_resistance_fOhm_m2": {"r²SCAN": 3.2, "PBEsol": 2.6, "LAK": 4.5}, "added_as_percent_of_the_clean": {"r²SCAN": 21, "PBEsol": 19, "LAK": 27}, "agreement": "All 3 methods with a value have it raise the resistance, by 19% to 27%.", "in_r²SCAN": {"guest's_neighbours_within_1.25_times_its_shortest_bonds_A": {"Si": [2.59, 2.64, 2.64, 2.68, 2.7, 2.92, 2.92, 3.23, 3.23], "Mo": [2.65, 2.65, 2.65, 2.71, 2.79]}, "widening_over_the_clean_boundary_A": 0.0, "grains'_slide_from_the_start_A": 0.01, "largest_change_in_a_distance_under_3.5_A_from_the_start_A": 0.0, "guest's_Bader_charge_e": 1.9}, "notes_on_the_results": {"doubts": ["In r²SCAN and PBEsol and LAK this cell or the clean one lacks the second, refined self-consistent run, so their difference is less sure.", "That matters more in this crystal. ", "In the transmission's longer slab r²SCAN leaves a force of 0.10 eV/Å on a relaxed atom.", "In r²SCAN, PBEsol and LAK: a crystal has few channels. "]}}, {"guests_per_nm2": 2.44, "guests'_spacing_along_their_rows_and_between_those_A": [6.4, 6.4], "doubts": ["Some of these results are doubtful; see the notes after them."], "results": {"r²SCAN": {"specific_resistance_fOhm_m2": 27.5, "conductance_per_fOhm_m2": 0.02841, "perfect_crystal's_ballistic_conductance_per_fOhm_m2": 0.13, "percent_of_channels_reflected": 78.1, "program's_estimate_of_the_k_sum's_error_in_the_conductance_percent": 1.0}, "PBEsol": {"specific_resistance_fOhm_m2": 24.2, "conductance_per_fOhm_m2": 0.03218, "perfect_crystal's_ballistic_conductance_per_fOhm_m2": 0.144, "percent_of_channels_reflected": 77.7, "program's_estimate_of_the_k_sum's_error_in_the_conductance_percent": 1.0}, "LAK": {"specific_resistance_fOhm_m2": 32.8, "conductance_per_fOhm_m2": 0.02417, "perfect_crystal's_ballistic_conductance_per_fOhm_m2": 0.116, "percent_of_channels_reflected": 79.2, "program's_estimate_of_the_k_sum's_error_in_the_conductance_percent": 1.0}}, "clean_boundary's_specific_resistance_fOhm_m2": {"r²SCAN": 14.8, "PBEsol": 13.7, "LAK": 16.4}, "added_resistance_fOhm_m2": {"r²SCAN": 12.7, "PBEsol": 10.5, "LAK": 16.4}, "added_as_percent_of_the_clean": {"r²SCAN": 85, "PBEsol": 76, "LAK": 100}, "agreement": "All 3 methods with a value have it raise the resistance, by 76% to 100%.", "in_r²SCAN": {"guest's_neighbours_within_1.25_times_its_shortest_bonds_A": {"Si": [2.59, 2.64, 2.64, 2.68, 2.7, 2.91, 2.91, 3.23, 3.23], "Mo": [2.65, 2.65, 2.66, 2.71, 2.79]}, "widening_over_the_clean_boundary_A": 0.01, "grains'_slide_from_the_start_A": 0.02, "largest_change_in_a_distance_under_3.5_A_from_the_start_A": 0.05, "guest's_Bader_charge_e": 1.89}, "notes_on_the_results": {"doubts": ["In r²SCAN and PBEsol and LAK this cell or the clean one lacks the second, refined self-consistent run, so their difference is less sure.", "That matters more in this crystal. ", "In the transmission's longer slab r²SCAN leaves a force of 0.11 eV/Å on a relaxed atom.", "In r²SCAN, PBEsol and LAK: a crystal has few channels. "]}}, {"guests_per_nm2": 4.89, "guests'_spacing_along_their_rows_and_between_those_A": [4.5, 4.5], "doubts": ["Some of these results are doubtful; see the notes after them."], "results": {"r²SCAN": {"specific_resistance_fOhm_m2": 49.4, "conductance_per_fOhm_m2": 0.01752, "perfect_crystal's_ballistic_conductance_per_fOhm_m2": 0.13, "percent_of_channels_reflected": 86.5, "program's_estimate_of_the_k_sum's_error_in_the_conductance_percent": 0.9}, "PBEsol": {"specific_resistance_fOhm_m2": 46.4, "conductance_per_fOhm_m2": 0.01876, "perfect_crystal's_ballistic_conductance_per_fOhm_m2": 0.145, "percent_of_channels_reflected": 87.0, "program's_estimate_of_the_k_sum's_error_in_the_conductance_percent": 0.9}, "LAK": {"specific_resistance_fOhm_m2": 55.8, "conductance_per_fOhm_m2": 0.01553, "perfect_crystal's_ballistic_conductance_per_fOhm_m2": 0.116, "percent_of_channels_reflected": 86.7, "program's_estimate_of_the_k_sum's_error_in_the_conductance_percent": 0.9}}, "clean_boundary's_specific_resistance_fOhm_m2": {"r²SCAN": 14.8, "PBEsol": 13.6, "LAK": 16.3}, "added_resistance_fOhm_m2": {"r²SCAN": 34.6, "PBEsol": 32.8, "LAK": 39.5}, "added_as_percent_of_the_clean": {"r²SCAN": 235, "PBEsol": 241, "LAK": 242}, "agreement": "All 3 methods with a value have it raise the resistance, by 235% to 242%.", "in_r²SCAN": {"guest's_neighbours_within_1.25_times_its_shortest_bonds_A": {"Si": [2.6, 2.65, 2.65, 2.68, 2.7, 2.92, 2.92, 3.23, 3.23], "Mo": [2.64, 2.64, 2.64, 2.71, 2.81]}, "widening_over_the_clean_boundary_A": 0.03, "grains'_slide_from_the_start_A": 0.03, "largest_change_in_a_distance_under_3.5_A_from_the_start_A": 0.05, "guest's_Bader_charge_e": 1.89}, "notes_on_the_results": {"doubts": ["In the transmission's longer slab r²SCAN leaves a force of 0.11 eV/Å on a relaxed atom.", "In r²SCAN, PBEsol and LAK: a crystal has few channels. "]}}], "the_boundary": {"about": "In r²SCAN, for the clean boundary in the periodic bicrystal. A bond joins unlike atoms within 3.28 Å. An atom is disturbed if its neighbours lie, as a root mean square, over a tenth of the shortest bond from their places in either grain.", "lattice_constants_A": [3.202, 3.202, 7.818], "energy_J_m2": 1.623, "excess_volume_A3_per_A2": 0.39, "repeat's_area_A2": 20.5, "the_boundary's_plane_is": "a mirror", "disturbed_atoms_per_nm2": 34.2, "net_bonds_missing_per_nm2": 9.8, "shortest_distances_A": {"bicrystal": {"Mo–Mo": 3.16, "Mo–Si": 2.44, "Si–Si": 2.26}, "bulk": {"Mo–Mo": 3.2, "Mo–Si": 2.6, "Si–Si": 2.58}}}, "structure_at_4.89_guests_per_nm2": {"guest's_place_among_the_atoms_between_counted_from_0": 11, "repeat_in_the_plane_A": [[4.528, 0.0, 0.0], [0.0, 4.5174, 0.0]], "lower_crystal": {"fills_the_heights_below_A": 3.787, "vectors_A": [[0.0, 4.5174, 0.0], [-4.528, 0.0, 0.0], [2.264, 1.1347, 1.9591]], "atoms_A": [["Mo", 1.132, 7.332, 4.109], ["Si", 1.132, 5.064, 5.423], ["Si", 1.132, 2.835, 6.714]]}, "atoms_between_A": [["Mo", 1.132, 2.81, 4.1], ["Si", 3.396, 1.689, 4.759], ["Si", 1.132, 0.539, 5.42], ["Mo", 3.397, 3.937, 6.058], ["Si", 1.133, 2.816, 6.73], ["Si", 3.397, 1.669, 7.39], ["Mo", 1.133, 0.546, 7.995], ["Si", 3.397, 3.943, 8.708], ["Si", 1.133, 2.797, 9.399], ["Mo", 3.397, 1.657, 9.955], ["Si", 1.132, 0.527, 10.547], ["Al", 3.396, 3.96, 11.386], ["Mo", 1.132, 2.724, 11.957], ["Si", 3.396, 1.759, 12.764], ["Si", 1.132, 0.417, 12.96], ["Mo", 3.395, 3.947, 14.194], ["Si", 1.131, 0.444, 15.243], ["Si", 3.395, 1.727, 15.465], ["Mo", 1.13, 2.77, 16.346], ["Si", 3.394, 3.909, 16.875], ["Si", 1.13, 0.513, 17.676], ["Mo", 3.394, 1.646, 18.244], ["Si", 1.13, 2.77, 18.872], ["Si", 3.394, 3.918, 19.545], ["Mo", 1.13, 0.518, 20.226], ["Si", 3.393, 1.64, 20.835], ["Si", 1.129, 2.79, 21.514], ["Mo", 3.393, 3.91, 22.167], ["Si", 1.129, 0.509, 22.812], ["Si", 3.392, 1.662, 23.476], ["Mo", 1.128, 2.781, 24.126]], "upper_crystal": {"fills_the_heights_above_A": 24.445, "vectors_A": [[0.0, -4.5174, 0.0], [4.528, 0.0, 0.0], [-2.264, -1.1347, 1.9591]], "atoms_A": [["Mo", 3.392, -2.846, 18.245], ["Si", 3.392, -0.577, 19.558], ["Si", 3.392, 1.651, 20.849]]}}, "run_times": ["r²SCAN relaxation between two leads, in our DFT code (53 atoms): 12 s on one H200.", "r²SCAN relaxation of a bicrystal and its third vector, in our DFT code, 2 runs (84 to 168 atoms): 126 to 1,251 s each on 32 vCPUs (Intel Xeon).", "r²SCAN relaxation of a bicrystal and its third vector, in our DFT code, 2 runs (84 to 168 atoms): 9 to 12 s each on one H200.", "r²SCAN relaxation between two leads, in our DFT code, 2 runs (53 to 212 atoms): 81 to 206 s each on 32 vCPUs (AMD EPYC, Intel Xeon).", "r²SCAN transmission in our DFT code, 3 runs (107 to 428 atoms): 251 to 1,010 s each on one H100.", "PBEsol transmission in our DFT code, 4 runs (107 to 428 atoms): 87 to 636 s each on one H100.", "LAK transmission in our DFT code, 3 runs (107 to 428 atoms): 364 to 1,755 s each on one H100.", "r²SCAN transmission in our DFT code (107 atoms): 742 s on 32 vCPUs (Intel Xeon).", "PBEsol transmission in our DFT code (107 atoms): 229 s on 32 vCPUs (AMD EPYC).", "LAK transmission in our DFT code (107 atoms): 1,507 s on 32 vCPUs (Intel Xeon).", "r²SCAN relaxation between two leads, in our DFT code (106 atoms): 16 s on one H100.", "r²SCAN relaxation of a bicrystal and its third vector, in our DFT code, 2 runs (42 atoms): 14 to 36 s each on 16 vCPUs (AMD EPYC).", "r²SCAN transmission in our DFT code (107 atoms): 157 s on one H200.", "LAK transmission in our DFT code (107 atoms): 167 s on one H200."]}